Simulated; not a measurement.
{"formula": "La3Au2Ge2", "space_group": "C2/m", "property": "relaxed structure and formation energy", "method": {"name": "r²SCAN", "program": "our DFT code", "known_error": "On alloys and other crystals with few anions or none in our tests, it missed measured formation enthalpies by 0.05 eV per atom and volumes by 1.5% on average. Its competing phases and elements may have used any of our builds. Put on one zero, their energies agreed within 0.13 meV per atom in nine of ten, but about one magnetic run in fifty ended in another state."}, "notes": ["A learned potential took the relaxation's first steps, and DFT finished it. No distortion of lower symmetry was looked for, except any that an order of spins or orbitals brings, so the crystal may be unstable against one.", "The values with spin–orbit coupling rest on a further run, with no atom moved. All the others leave it out. In our tests on six compounds, our DFT code and VASP differed by 0.01 eV per atom on average in the coupling's effect on the formation energy.", "The hull is built from a list of measured and predicted phases of these elements, in the same method. Most of those were relaxed by a learned potential and then loosely by DFT, which in a few left the potential's cell as it was.", "In our tests the cohesive energies of 22 transition metals missed by 0.4 eV per atom on average, and a compound carries its elements' errors in proportion.", "The states at the Fermi level are averaged over about 0.1 eV.", "A label such as La1 counts that element's sites, in the structure's order.", "The formation energy is relative to double hcp La, fcc Au and diamond Ge.", "Our list of phases has no other structure of this formula, so none was compared."], "structure": {"cell": {"a": 11.286, "b": 4.583, "c": 7.571, "beta": 109.08}, "sites": [["La", "2a", 0, 0, 0], ["La", "4i", 0.1737, 0, 0.6423], ["Au", "4i", 0.3221, 0, 0.0742], ["Ge", "4i", 0.4557, 0, 0.6447]], "relaxed_in": "r²SCAN", "before_relaxation": {"source": "a calculated one from the Alexandria database", "space_group": "C2/m", "cell": {"a": 11.33, "b": 4.574, "c": 7.624, "beta": 108.92}, "sites": [["La", "2a", 0, 0, 0], ["La", "4i", 0.1732, 0, 0.6421], ["Au", "4i", 0.3245, 0, 0.0732], ["Ge", "4i", 0.454, 0, 0.6439]]}}, "values": {"formation_energy_eV_per_atom": -0.904, "energy_above_hull_meV_per_atom": 56, "cohesive_energy_eV_per_atom": 4.67, "band_gap_eV": 0.0, "states_at_fermi_level_per_eV_per_atom": 0.86, "unenhanced_sommerfeld_coefficient_mJ_per_K2_per_mol_of_atoms": 2.02, "density_g_per_cm3": 8.58, "volume_Å3_per_atom": 26.43, "magnetic_order": "none", "formation_energy_with_spin_orbit_eV_per_atom": -0.918, "band_gap_with_spin_orbit_eV": 0.0, "states_at_fermi_level_with_spin_orbit_per_eV_per_atom": 0.85, "dimensions_of_bonding": 3, "is_polar": false, "nearest_neighbours_Å": {"Ge–Ge": 2.69, "Au–Ge": 2.71, "La–Au": 3.13}, "neighbours": {"La1": "6 Au (4 at 3.21 and 2 at 3.49 Å), 4 Ge at 3.44 Å and 2 La at 3.83 Å", "La2": "3 Au (2 at 3.13 and 1 at 3.15 Å), 5 Ge (2 at 3.17, 1 at 3.18 and 2 at 3.37 Å) and 4 La (1 at 3.81, 1 at 3.83 and 2 at 3.91 Å)", "Au": "1 Ge at 2.71 Å, 2 Au at 2.82 Å and 6 La at 3.13 to 3.49 Å", "Ge": "1 Ge at 2.69 Å, 1 Au at 2.71 Å (Ge–Ge–Au 98°) and 7 La at 3.17 to 3.44 Å"}, "lowest_mixture_of_other_formulas": [{"formula": "LaAuGe", "space_group": "P6_3mc", "share_of_atoms": 0.536, "formation_energy_eV_per_atom": -0.977, "structure_is_from": "the Materials Project"}, {"formula": "La4Ge3", "space_group": "I-43d", "share_of_atoms": 0.25, "formation_energy_eV_per_atom": -0.974, "structure_is_by_analogy": true}, {"formula": "LaAu", "space_group": "Cmcm", "share_of_atoms": 0.214, "formation_energy_eV_per_atom": -0.9, "structure_is_from": "the Materials Project"}], "energy_above_that_mixture_meV_per_atom": 56}, "notes_on_the_results": {"notes": ["No lower state came from starting with parallel or opposed spins."]}, "run_times": {"relaxation_and_ground_state": ["The learned potential PET-MAD, first guess at the structure, which DFT may not use (7 atoms): 10 s on 4 vCPUs (AMD EPYC).", "Our DFT code, r²SCAN single point, 8 runs (7 atoms): from 12 s (192 k-points, light settings) to 49 s (192 k-points, spin-polarised, light settings) on 4 vCPUs (AMD EPYC), summing to 3.4 min.", "Our DFT code, r²SCAN single point, 4 runs: from 13 s (7 atoms, 576 k-points) to 24 s (14 atoms, 120 k-points, spin-polarised, light settings) on 16 vCPUs (AMD EPYC), summing to 79 s.", "Our DFT code, r²SCAN relaxation (7 atoms, 240 k-points, 5 steps): 19 s on 16 vCPUs (AMD EPYC).", "Our DFT code, r²SCAN single point with band energies (7 atoms, 240 k-points, bands at 369 k-points): 15 s on 16 vCPUs (AMD EPYC).", "Our DFT code, r²SCAN single point with density of states (7 atoms, 135 k-points, 1,080-point k-mesh for the density of states): 11 s on 16 vCPUs (AMD EPYC).", "Our DFT code, r²SCAN+SOC single point with density of states (7 atoms, 135 k-points, 1,080-point k-mesh for the density of states): 42 s on 16 vCPUs (AMD EPYC).", "Together these used 58 vCPU-minutes."]}}